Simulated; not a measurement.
{"formula": "Sc3Se4", "space_group": "C2/m", "property": "electric field gradients and quadrupole couplings", "method": {"name": "r²SCAN", "program": "dft", "known_error": "In our tests on 74 crystals, 83 quadrupole couplings of various elements lay typically 10% from the measured ones, and within 25% four times in five, though small ones can be far off."}, "notes": ["The gradients are for atoms at rest. Vzz is the tensor's principal value of largest size. A coupling is the size of eQVzz/h, for the isotope's tabulated quadrupole moment Q (Stone, IAEA, INDC(NDS)-0833, 2021). A site's number counts its element's sites in the structure's order."], "caution": "Some of these results are doubtful; see the notes after them.", "structure": {"cell": {"a": 12.784, "b": 3.842, "c": 6.662, "beta": 101.11}, "sites": [["Sc", "2a", 0, 0, 0], ["Sc", "4i", 0.2483, 0, 0.7438], ["Se", "4i", 0.1271, 0, 0.3695], ["Se", "4i", 0.3759, 0, 0.1259]], "relaxed_in": "r²SCAN", "starting_structure": "a guess, made by putting other elements into another crystal's structure, and relaxing or resizing it with learned potentials"}, "values": {"sites": {"Sc1": {"Vzz_1e21_V_per_m2": -0.99, "asymmetry": 0.03, "Vzz_axis": "at 17° to its shortest bond (to Se)", "isotope": "45Sc", "quadrupole_coupling_size_MHz": 5.25, "highest_NQR_line_MHz": 1.13}, "Sc2": {"Vzz_1e21_V_per_m2": -0.27, "asymmetry": 0.16, "Vzz_axis": "at 29° to its shortest bond (to Se)", "isotope": "45Sc", "quadrupole_coupling_size_MHz": 1.44, "highest_NQR_line_MHz": 0.308}, "Se1": {"Vzz_1e21_V_per_m2": 1.91, "asymmetry": 0.07}, "Se2": {"Vzz_1e21_V_per_m2": -3.69, "asymmetry": 0.23}}}, "ground_state": {"method": "r²SCAN", "program": "dft", "energy_above_hull_meV_per_atom": 0, "magnetic_order": "none"}, "notes_on_the_results": {"notes": ["At Se1 and Se2, a coarser mesh of k-points may change the gradient by up to a quarter, or by 0.04 × 10²¹ V/m² where it is small."]}, "run_times": {"this_property": ["r²SCAN single point with electric field gradients, 2 runs (7 atoms): 13 s (1,250 k-points) and 25 s (2,940 k-points) on 16 vCPUs (AMD EPYC)."]}}